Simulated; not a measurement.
{"formula": "KCeSe2", "space_group": "R-3m", "property": "relaxed structure and formation energy", "method": {"name": "r²SCAN+rVV10", "program": "dft"}, "notes": ["A learned potential took the relaxation's first steps, and DFT finished it. No distortion of lower symmetry was looked for, except any that an order of spins or orbitals brings, so the crystal may be unstable against one.", "The hull is built from a list of measured and predicted phases of these elements, in the same method. Most of those were relaxed by a learned potential and then loosely by DFT, which in a few left the potential's cell as it was.", "The formation energy is relative to bcc K, fcc Ce and trigonal Se.", "Our list of phases has no other structure of this formula, so none was compared.", "r²SCAN leaves the 4f electron of trivalent Ce at the Fermi level, which can make an insulator a metal. A partly filled 4f shell has several states in r²SCAN, and a calculation can end in one that is up to 0.1 eV per atom above the lowest.", "r²SCAN+rVV10 can choose the wrong magnetic order, or give one to a crystal that really has none.", "The moment on Ce is the spin alone, without the orbital moment, which opposes the spin and is usually larger."], "caution": "Some of these results are doubtful; see the notes after them.", "structure": {"cell": {"a": 4.367, "c": 22.611}, "sites": [["K", "3a", 0, 0, 0], ["Ce", "3b", 0, 0, 0.5], ["Se", "6c", 0, 0, 0.2379]], "relaxed_in": "r²SCAN+rVV10", "before_relaxation": {"source": "a calculated one from the Alexandria database", "space_group": "R-3m", "cell": {"a": 4.379, "c": 22.995}, "sites": [["K", "3a", 0, 0, 0], ["Ce", "3b", 0, 0, 0.5], ["Se", "6c", 0, 0, 0.2366]]}}, "values": {"formation_energy_eV_per_atom": -2.028, "energy_above_hull_meV_per_atom": 0, "cohesive_energy_eV_per_atom": 4.7, "band_gap_eV": 0.94, "gap_is_direct": true, "least_direct_gap_eV": 0.94, "density_g_per_cm3": 4.5, "volume_Å3_per_atom": 31.12, "magnetic_order": "ferromagnetic", "kind_of_order_is_decided_in_this_method": false, "net_moment_μB_per_formula_unit": 1.0, "dimensions_of_bonding": 3, "is_polar": false, "nearest_neighbours_Å": {"Ce–Se": 2.99, "K–Se": 3.32}, "neighbours": {"K": "6 Se at 3.32 Å [KSe₆ octahedron, angles 82 to 98°]", "Ce": "6 Se at 2.99 Å [CeSe₆ octahedron, angles 86 to 94°]", "Se": "3 Ce at 2.99 Å and 3 K at 3.32 Å"}, "lowest_mixture_of_other_formulas": [{"formula": "K2CeSe3", "space_group": "C2/m", "share_of_atoms": 0.5, "formation_energy_eV_per_atom": -1.741, "structure_is_from": "Alexandria"}, {"formula": "KCe2Se3", "space_group": "P6_3/mmc", "share_of_atoms": 0.5, "formation_energy_eV_per_atom": -2.045, "structure_is_from": "Alexandria"}], "energy_above_that_mixture_meV_per_atom": -135}, "measured": ["Measured: saturation moment per atom 0.25 μB (in a saturating field, in the basal plane, 0.42 K, isothermal magnetization)."], "notes_on_the_results": {"notes": ["Another state ties with parallel spins, which are shown by convention.", "The lowest orders that were compared lie within 1 meV per magnetic atom of each other, so in this method the crystal would order only below about 10 K, if at all, unless other pairs of spins couple more strongly.", "Through its 6 Se, Ce shares edges with 6 Ce. That count leaves out K.", "The relaxed crystal is itself among the listed phases, one built by analogy with a form of KSmSe₂.", "The magnetic order is undecided, since the lowest states are too close to rank with confidence.", "The band gap is direct, at a point near k = (0.23, 0.39, 1). Both edges of the gap belong to the majority spin. The valence bands are as high at a point near k = (0.33, 0.33, 0.1), to within 0.01 eV. Here k is in the reciprocal axes of the conventional cell.", "Beside the open 4f shell of trivalent Ce, the gap in r²SCAN+rVV10 usually opens at the 4f levels, and one of this size was typically a third of HSE06's in our tests."], "on_the_method": {"known_error": "On compounds with a large volume per atom in our tests, it missed measured formation enthalpies by 0.06 eV per atom and volumes by 1.7% on average. Its competing phases and elements may have used any of our builds. Put on one zero, their energies agreed within 0.13 meV per atom in nine of ten, but about one magnetic run in fifty ended in another state."}}, "run_times": {"relaxation_and_ground_state": ["The learned potential PET-MAD, first guess at the structure, which DFT may not use (4 atoms): 10 s on 4 vCPUs (Intel Xeon).", "r²SCAN+rVV10 single point, 8 runs (spin-polarised): from 9 s (4 atoms, 128 k-points, light settings) to 45 s (4 atoms, 392 k-points) on 4 vCPUs, summing to 2.9 min.", "r²SCAN+rVV10 single point (8 atoms, 196 k-points, spin-polarised): 18 s on 16 vCPUs (AMD EPYC).", "r²SCAN+rVV10 relaxation (4 atoms, 196 k-points, spin-polarised, 5 steps): 43 s on 4 vCPUs (AMD EPYC).", "r²SCAN+rVV10 single point (4 atoms, 108 k-points, light settings): 8 s on 4 vCPUs (Intel Xeon).", "r²SCAN+rVV10 single point with band energies (4 atoms, 392 k-points, bands at 100 k-points, spin-polarised): 11 s on 16 vCPUs (AMD EPYC).", "r²SCAN+rVV10 single point with band energies (4 atoms, 392 k-points, bands at 39 k-points, spin-polarised): 25 s on 4 vCPUs (AMD EPYC).", "Together these used 25 vCPU-minutes."]}}